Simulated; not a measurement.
{"formula": "AgInSbSe4", "space_group": "Imma", "property": "relaxed structure and formation energy", "method": {"name": "r²SCAN+rVV10", "program": "dft"}, "notes": ["A learned potential took the relaxation's first steps, and DFT finished it. No distortion of lower symmetry was looked for, except any that an order of spins or orbitals brings, so the crystal may be unstable against one.", "The values with spin–orbit coupling rest on a further run, with no atom moved. All the others leave it out.", "The hull is built from a list of measured and predicted phases of these elements, in the same method. Most of those were relaxed by a learned potential and then loosely by DFT, which in a few left the potential's cell as it was.", "In our tests the cohesive energies of 22 transition metals missed by 0.4 eV per atom on average, and a compound carries its elements' errors in proportion.", "The states at the Fermi level are averaged over about 0.1 eV.", "A label such as Se1 counts that element's sites, in the structure's order.", "The formation energy is relative to fcc Ag, fcc In, rhombohedral Sb and trigonal Se.", "Our list of phases has no other structure of this formula, so none was compared."], "structure": {"cell": {"a": 7.919, "b": 7.985, "c": 11.614}, "sites": [["Ag", "4e", 0, 0.25, 0.6177], ["In", "4a", 0, 0, 0], ["Sb", "4c", 0.25, 0.25, 0.25], ["Se", "8h", 0, 0.0028, 0.2409], ["Se", "8i", 0.235, 0.25, 0.0111]], "relaxed_in": "r²SCAN+rVV10", "before_relaxation": {"source": "a calculated one from the Alexandria database", "space_group": "Imma", "cell": {"a": 8.041, "b": 8.117, "c": 11.769}, "sites": [["Ag", "4e", 0, 0.25, 0.6179], ["In", "4a", 0, 0, 0], ["Sb", "4c", 0.25, 0.25, 0.25], ["Se", "8h", 0, 0.0046, 0.2413], ["Se", "8i", 0.234, 0.25, 0.0113]]}}, "values": {"formation_energy_eV_per_atom": -0.351, "energy_above_hull_meV_per_atom": 38, "cohesive_energy_eV_per_atom": 3.13, "band_gap_eV": 0.0, "states_at_fermi_level_per_eV_per_atom": 0.36, "unenhanced_sommerfeld_coefficient_mJ_per_K2_per_mol_of_atoms": 0.85, "density_g_per_cm3": 5.97, "volume_Å3_per_atom": 26.23, "magnetic_order": "none", "formation_energy_with_spin_orbit_eV_per_atom": -0.347, "band_gap_with_spin_orbit_eV": 0.0, "states_at_fermi_level_with_spin_orbit_per_eV_per_atom": 0.37, "dimensions_of_bonding": 3, "is_polar": false, "nearest_neighbours_Å": {"Ag–Se": 2.58, "In–Se": 2.73, "Sb–Se": 2.78}, "neighbours": {"Ag": "4 Se (2 at 2.58 and 2 at 2.60 Å) [AgSe₄ tetrahedron, angles 102 to 111°]", "In": "6 Se (4 at 2.73 and 2 at 2.80 Å) [InSe₆ octahedron, angles 86 to 94°]", "Sb": "6 Se (2 at 2.78 and 4 at 2.80 Å) [SbSe₆ octahedron, angles 86 to 94°]", "Se1": "1 Ag at 2.60 Å, 2 Sb at 2.80 Å and 1 In at 2.80 Å", "Se2": "1 Ag at 2.58 Å, 2 In at 2.73 Å and 1 Sb at 2.78 Å"}, "shortest_distances_of_other_pairs_Å": {"Sb–Sb": 3.96, "In–In": 3.99}, "lowest_mixture_of_other_formulas": [{"formula": "AgInSe2", "space_group": "I-42d", "share_of_atoms": 0.571, "formation_energy_eV_per_atom": -0.499, "structure_is_from": "the Materials Project"}, {"formula": "SbSe2", "space_group": "C2/m", "share_of_atoms": 0.429, "formation_energy_eV_per_atom": -0.242, "structure_is_by_analogy": true}], "energy_above_that_mixture_meV_per_atom": 38}, "notes_on_the_results": {"notes": ["Through its 4 Se, Ag shares corners with 6 In and 6 Sb. Through its 6 Se, In shares edges with 2 In and 4 Sb, and corners with 6 Ag. Through its 6 Se, Sb shares edges with 4 In and 2 Sb, and corners with 6 Ag.", "No lower state came from starting with parallel spins."], "on_the_method": {"known_error": "On compounds with a large volume per atom in our tests, it missed measured formation enthalpies by 0.06 eV per atom and volumes by 1.7% on average. Its competing phases and elements may have used any of our builds. Put on one zero, their energies agreed within 0.13 meV per atom in nine of ten, but about one magnetic run in fifty ended in another state."}}, "run_times": {"relaxation_and_ground_state": ["The learned potential PET-MAD, first guess at the structure, which DFT may not use (14 atoms): 12 s on 4 vCPUs (AMD EPYC).", "r²SCAN+rVV10 single point (14 atoms, 3×3×3 k-mesh, spin-polarised): 25 s on 4 vCPUs (AMD EPYC).", "r²SCAN+rVV10 single point, 4 runs (14 atoms): from 9 s (5×5×5 k-mesh, light settings) to 15 s (5×5×5 k-mesh, spin-polarised, light settings) on 16 vCPUs (AMD EPYC), summing to 50 s.", "r²SCAN+rVV10 relaxation (14 atoms, 5×5×5 k-mesh, 6 steps): 21 s on 16 vCPUs (AMD EPYC).", "r²SCAN+rVV10 single point with band energies (14 atoms, 5×5×5 k-mesh, bands at 102 k-points): 21 s on 16 vCPUs (AMD EPYC).", "r²SCAN+rVV10 single point with density of states (14 atoms, 48 k-points, 384-point k-mesh for the density of states): 15 s on 16 vCPUs (AMD EPYC).", "r²SCAN+rVV10+SOC single point with density of states (14 atoms, 48 k-points, 384-point k-mesh for the density of states): 30 s on 16 vCPUs (Intel Xeon).", "Together these used 39 vCPU-minutes."]}}